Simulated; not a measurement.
{"formula": "Na5YW4O16", "space_group": "I4_1/a", "property": "spin–orbit splittings at the band edges", "method": {"name": "r²SCAN with spin–orbit coupling", "program": "dft", "known_error": "In our tests on 11 semiconductors with no atom heavier than tellurium, r²SCAN's split-off energies were typically 5% under the measured ones (in Carrier and Wei, arXiv:cond-mat/0403409), while its gaps are usually too narrow, and its spin splittings have had only one test against measurement (Sakano et al., arXiv:1205.3005)."}, "notes": ["The bands, and so the gap, were made self-consistent with spin–orbit coupling, with no atom moved.", "The crystal has an inversion, which with time reversal keeps every level twofold, so no band's spins are split.", "The remaining notes are on the crystal's structure and ground state.", "In a wide-gap oxide of Ti, V, Nb, Ta, Mo or W, the gap in r²SCAN is typically 0 to 15% below the measured edge of absorption, by our tests."], "structure": {"origin_choice": 2, "cell": {"a": 11.436, "c": 11.262}, "sites": [["Na", "4a", 0, 0.25, 0.125], ["Na", "16f", 0.1198, 0.0447, 0.8447], ["Y", "4b", 0, 0.25, 0.625], ["W", "16f", 0.093, 0.0669, 0.3642], ["O", "16f", 0.0303, 0.398, 0.275], ["O", "16f", 0.0608, 0.3644, 0.7886], ["O", "16f", 0.0808, 0.4283, 0.5582], ["O", "16f", 0.1837, 0.465, 0.9807]], "relaxed_in": "r²SCAN", "starting_structure": "a calculated one from the Materials Project"}, "values": {"r²SCAN_gap_without_the_coupling_eV": 5.08, "r²SCAN_gap_with_the_coupling_eV": 5.04, "valence_top_at": "Γ", "conduction_bottom_at": "Γ", "valence_spin_splitting_meV": 0, "valence_spin_splitting_coefficient_α_eV_Å": 0, "conduction_spin_splitting_meV": 0, "conduction_spin_splitting_coefficient_α_eV_Å": 0}, "ground_state": {"method": "r²SCAN", "program": "dft", "energy_above_hull_meV_per_atom": 0, "magnetic_order": "none"}, "notes_on_the_results": {"notes": ["Without the coupling, neither edge is a threefold level that lies clear of the other bands, so no split-off energy is given."]}, "run_times": {"this_property": ["r²SCAN+SOC single point with band energies (52 atoms, 16 k-points, with a search for the band edges over many further k-points): 51 s on 16 vCPUs (AMD EPYC)."]}}